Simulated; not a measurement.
{"formula": "Sr3CaO4", "space_group": "Cmmm", "property": "point defect", "of": {"defect": "N on O's site", "site": ["O", "4h", 0.2589, 0, 0.5]}, "method": {"name": "HSE06 supercell at one k-point, with the atoms held where r²SCAN left them after a search in PBEsol, and corrected for its size", "program": "VASP 6.6.1, with our DFT code for the band gap and the permittivities, and pydefect 0.10.1 for the correction"}, "notes": ["Charges from +1 to −1 were calculated, in a supercell of 48 atoms whose images lie 9.5 Å apart. There, at one mean-value k-point, away from Γ, VASP relaxed eleven defect structures with PBEsol, and then, with r²SCAN, the best at each charge that the defect held. A relaxation stops, often at its first step in the second functional, once it is predicted to gain under 4 meV more in the first or 8 meV in the second, and that gain is counted. One that runs out of steps may have up to 50 meV left. The size correction (after Kumagai and Oba) uses a static permittivity of 17.9 to 18.6 by axis. Of two sites it is on the one that is lowest at a charge of −1, by 0.19 eV in PBEsol. Its other charges were started only there, and on another site its levels may differ.", "Each charge's spin was chosen at a k-point that splits degenerate levels, and in PBEsol unless another came close there, so a higher one may be the true one. Only the nearest neighbours are listed, so longer bonds may be left out.", "The remaining notes are on the crystal's structure and ground state.", "The gap in r²SCAN is typically 20 to 30% too narrow, by our tests."], "caution": "Some of these results are doubtful; see the notes after them.", "values": {"host_band_gap_eV": 4.81, "stable_charges": [1, 0, -1], "transition_levels": [{"charges": "+1/0", "above_valence_band_eV": 0.99, "below_conduction_band_eV": 3.83}, {"charges": "0/-1", "above_valence_band_eV": 2.48, "below_conduction_band_eV": 2.33}]}, "structure": {"cell": {"a": 7.181, "b": 10.146, "c": 3.587}, "sites": [["Sr", "2a", 0, 0, 0], ["Sr", "4f", 0.25, 0.25, 0.5], ["Ca", "2b", 0.5, 0, 0], ["O", "4h", 0.2589, 0, 0.5], ["O", "4i", 0, 0.2551, 0]], "relaxed_in": "r²SCAN", "starting_structure": "a calculated one from the Alexandria database"}, "ground_state": {"method": "r²SCAN", "program": "our DFT code", "energy_above_hull_meV_per_atom": 27, "magnetic_order": "none"}, "notes_on_the_results": {"notes": ["VASP then ran HSE06 on three of the defect's structures and on the perfect cell, with the atoms held. Those are the states that were stable in r²SCAN or might become so, and the hybrid hasn't tested any other charge. The valence-band top is the perfect cell's highest level, moved by r²SCAN's step from its k-point to the true top, and the gap of 4.8 eV is HSE06's by our DFT code.", "As the Fermi level rises through the gap, the defect's charge goes from +1 to 0, then −1. (+1/0) lies 0.99 eV above the valence-band top and 3.83 eV below the conduction-band bottom. (0/−1) lies 2.48 eV above the valence-band top and 2.33 eV below the conduction-band bottom.", "Counting from the valence-band top, the study from r²SCAN's energies, in the same gap, has (+1/0) at 1.04 eV; (0/−1) at 2.47 eV.", "At a charge of −1, it has 2 Ca at 2.44 Å and 4 Sr at 2.54 Å, where O had 2 Ca at 2.49 Å and 4 Sr at 2.54 to 2.58 Å. At a charge of 0, with one unpaired electron and 85% of the atoms' spin on one N, it has 2 Ca at 2.54 Å and 4 Sr at 2.54 to 2.66 Å, where O had 2 Ca at 2.49 Å and 4 Sr at 2.54 to 2.58 Å. At a charge of +1, with two unpaired electrons and 84% of the atoms' spin on one N, it has 2 Ca at 2.56 to 2.64 Å and 4 Sr at 2.64 to 2.75 Å, where O had 2 Ca at 2.49 Å and 4 Sr at 2.54 to 2.58 Å.", "HSE06 often makes so wide a gap too narrow, by a few tenths of an eV or, in the widest, by over 2 eV, so levels may lie further from one edge or both than is given, and one just inside the true gap may be missed."], "on_the_method": {"known_error": "Only two deep acceptors' levels were checked, which were 0.06 and 0.13 eV deeper than measured."}}, "run_times": {"this_property": ["Our DFT code, r²SCAN single point (8 atoms, 80 k-points): 5 s on 4 vCPUs (AMD EPYC).", "Our DFT code, HSE06 single point with band energies, 2 runs (8 atoms, 54 k-points, bands at 1 k-point): 17 to 18 s each on 16 vCPUs (AMD EPYC).", "Our DFT code, r²SCAN single point with band energies (8 atoms, 128 k-points, bands at 4 k-points): 6 s on 4 vCPUs (AMD EPYC).", "Our DFT code, r²SCAN DFPT Γ-point phonons, permittivity and Born charges with their ground state (8 atoms, 80 k-points, further k-points of its own for the field's response): 9 s on 16 vCPUs (AMD EPYC).", "pydefect, finite-size charge corrections, 13 runs: 2 to 4 s each on 4 vCPUs, summing to 30 s.", "Its runs, timed or not, include those on the perfect crystal, and the semilocal search for the defect's structures."]}}